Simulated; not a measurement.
{"formula": "EuSeO4", "space_group": "Cmcm", "property": "magnetic ground state among collinear orders", "method": {"name": "r²SCAN", "program": "dft", "known_error": "On compounds whose moments are Eu's in our tests, it told rightly whether a magnet has a net moment or is an antiferromagnet in 40 of 65, gave a net moment to 25 of the 51 antiferromagnets, and gave moments to all 6 that have no magnetic order. Its competing phases and elements may have used any of our builds. Put on one zero, their energies agreed within 0.13 meV per atom in nine of ten, but about one magnetic run in fifty ended in another state."}, "notes": ["The moments are spins alone, and a site's is that within a sphere whose radius is about 0.4 of its atom's shortest bond.", "The polarisation is averaged over about 0.1 eV.", "r²SCAN can make the volume of a compound of divalent Eu 5% too small.", "r²SCAN can choose the wrong magnetic order in a metal."], "caution": "Some of these results are doubtful; see the notes after them.", "structure": {"cell": {"a": 5.695, "b": 8.231, "c": 8.318}, "sites": [["Eu", "4a", 0, 0, 0], ["Se", "4c", 0, 0.3943, 0.25], ["O", "8f", 0, 0.2917, 0.0799], ["O", "8g", 0.2429, 0.5065, 0.25]], "relaxed_in": "r²SCAN", "starting_structure": "a calculated one from the Materials Project"}, "values": {"magnetic_order": "ferromagnetic", "kind_of_order_is_decided_in_this_method": false, "net_moment_μB_per_formula_unit": 6.98, "magnetisation_T": 0.83, "site_moments_μB": {"Eu": 6.72}, "spin_polarisation_at_fermi_level_percent": 88, "list_of_orders": [{"order": "parallel spins", "energy_meV_per_magnetic_atom": 0}, {"order": "spins opposed in half of the Eu–Eu pairs at 4.16 Å and none at 5.00 Å", "energy_meV_per_magnetic_atom": 1.7}, {"order": "spins opposed in all of the Eu–Eu pairs at 4.16 Å and all at 5.00 Å", "energy_meV_per_magnetic_atom": 2.0}, {"order": "spins opposed in none of the Eu–Eu pairs at 4.16 Å and half at 5.00 Å", "energy_meV_per_magnetic_atom": 2.1}]}, "ground_state": {"method": "r²SCAN", "program": "dft", "energy_above_hull_meV_per_atom": 119}, "notes_on_the_results": {"notes": ["By their coarse meshes of k-points, the list's energies can be several meV off.", "Another structure of this formula, one built by analogy with a form of CaSeO₄, in space group I4_1/a, lies 63 meV per atom below the crystal.", "Going by its formulas, the lowest mixture of competing phases holds more trivalent Eu than the crystal does. r²SCAN binds that ion too weakly, and so puts the crystal too low against that mixture.", "The magnetic order is undecided, since the lowest states are too close to rank with confidence. One of them has opposed spins and no net moment, and the values are for another.", "This is the lowest state found from 14 collinear starts. The list's distances and energies, per Eu, are from rougher runs with fewer k-points, on the structure relaxed from parallel spins. With the full k-points, and relaxed only where that promised a gain, the best other state of short period (spins opposed in all of the pairs at 4.16 Å and all at 5.00 Å) lies 1.8 meV per Eu higher. An order that turns over less often, as with two layers up and two down, or unevenly, as with one spin in four, lies closer to parallel spins, at +1.5 meV per Eu with the full k-points, but isn't counted as the best other state. The list leaves out further states, from +2.5 up.", "It isn't a half-metal: the minority spin has a gap of 4.53 eV, but the Fermi level lies 0.24 eV above it. r²SCAN puts europium's filled 4f states too high, which often closes a gap, and then makes its magnetic order and spin polarisation unreliable. In that functional the crystal's electrons nearly fill whole bands, so the real one may well be a semiconductor."]}}